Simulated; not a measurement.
{"formula": "AgCrTaS4", "space_group": "Imma", "property": "Bader charges", "method": {"name": "r²SCAN, with Bader's analysis of the density", "program": "our DFT code", "known_error": "In our tests on over 100 crystals, our DFT code's and VASP's mean charges of an element differed by 0.01 e in the median, and by about 0.3 e at most, in perchlorates, where our DFT code's match a calculation with all the electrons."}, "notes": ["A Bader charge is not an oxidation state: in a salt it's usually smaller, and in an alloy it also counts how the atoms share the space.", "Our own script averages the atoms' charges, and gives any maximum of the density on a bond between two like atoms of a non-metal or metalloid to those atoms.", "Electrons between the atoms, as in an electride, count as an atom's unless the density has a maximum there.", "The values leave out spin–orbit coupling.", "The remaining notes are on the crystal's structure and ground state.", "Without a U, r²SCAN can turn an insulating sulfide or selenide with moments into a metal, as r²SCAN did GaV₄S₈ in our tests, though most such metals had no gap in HSE06 either.", "r²SCAN can give a metal moments that are too large, or that the real one lacks, and can choose the wrong order."], "values": {"mean_charges_e": {"Ag": 0.48, "Cr": 1.38, "Ta": 2.07, "S": -0.98}, "mean_basin_volumes_Å3": {"Ag": 20.9, "Cr": 10.3, "Ta": 12.7, "S": 23.4}}, "structure": {"cell": {"a": 7.084, "b": 7.443, "c": 10.447}, "sites": [["Ag", "4e", 0, 0.25, 0.6274], ["Cr", "4a", 0, 0, 0], ["Ta", "4c", 0.25, 0.25, 0.25], ["S", "8h", 0, 0.0174, 0.235], ["S", "8i", 0.225, 0.25, 0.0154]], "relaxed_in": "r²SCAN", "starting_structure": "a calculated one from the Alexandria database"}, "ground_state": {"method": "r²SCAN", "program": "our DFT code", "energy_above_hull_meV_per_atom": 69, "magnetic_order": "ferromagnetic"}, "run_times": {"this_property": ["Our DFT code, r²SCAN single point with Bader charges (14 atoms, 384 k-points, spin-polarised): 38 s on 16 vCPUs (AMD EPYC)."]}}